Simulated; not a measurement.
{"formula": "Cs2NaAmBr6", "space_group": "Fm-3m", "property": "effective masses", "method": {"name": "r²SCAN+rVV10 without spin–orbit coupling or phonons, as the bare bands' conductivity masses, averaged over each edge's carriers at 300 K", "program": "The DFT code and BoltzTraP2 26.3.1"}, "notes": ["The distance to the next band is the least at one k-point, among the states within 0.1 eV of the edge.", "The masses are averaged over magnetic domains.", "A density-of-states mass is that of one band with both spins which would hold as many carriers.", "Spin–orbit coupling splits a degenerate valence top, and in our tests on nine cubic crystals made the holes' density-of-states mass 1.8 times lighter.", "The moments are held in their order, which a real crystal may have lost at 300 K. Another order, even of nearly the same energy, can halve or double a heavy mass.", "In reality an actinide's 5f bands are much changed by spin–orbit coupling and by correlation, which are left out, so the figures for any edge that is made of them are only a rough guide.", "The remaining notes are on the crystal's structure and ground state.", "Nearly all the compounds of Am from which the hull is built are copies of like elements' compounds, so a missing competing phase is likelier than usual.", "A partly filled 5f shell has several states in r²SCAN, and a calculation can end in one that is up to 0.1 eV per atom above the lowest, with another gap and another ranking of the magnetic orders. In our tests against measurement, r²SCAN bound trivalent americium too weakly, by about 0.8 eV for each Am atom, and tetravalent by 0.4. So it can make americium divalent where it really isn't.", "The ground state's moments on americium are the spins alone, without the orbital moments that spin–orbit coupling brings. In trivalent americium, the usual kind, the orbital moment cancels the spin, so americium may really have no moment.", "r²SCAN puts the filled 5f levels of americium too high and the empty ones too low, so the real gap may be much wider than r²SCAN's, as it was by 1.5 to 2 eV in our tests of three dioxides.", "With spin–orbit coupling a gap in r²SCAN+rVV10 is usually too narrow, so it needn't be nearer the real one than the gap without.", "r²SCAN+rVV10 can choose the wrong magnetic order, or give one to a crystal that really has none."], "caution": "Some of these results are doubtful; see the notes after them.", "values": {"electron_mass_mₑ": 4.5, "electron_density_of_states_mass_mₑ": 2.5, "effective_density_of_conduction_states_at_300_K_per_cm3": 1e+20, "conduction_bottom_at": "L", "distance_to_the_next_conduction_band_of_its_spin_eV": 3.48, "distance_to_the_conduction_bottom_of_the_other_spin_eV": 2.65, "hole_mass_mₑ": 5.4, "hole_density_of_states_mass_mₑ": 7.2, "effective_density_of_valence_states_at_300_K_per_cm3": 4.9e+20, "valence_top_at": "Γ", "distance_to_the_next_valence_band_of_its_spin_eV": 0.0, "distance_to_the_valence_top_of_the_other_spin_eV": 0.99}, "structure": {"cell": {"a": 11.331}, "sites": [["Cs", "8c", 0.25, 0.25, 0.25], ["Na", "4a", 0, 0, 0], ["Am", "4b", 0.5, 0.5, 0.5], ["Br", "24e", 0.2501, 0, 0]], "relaxed_in": "r²SCAN+rVV10", "starting_structure": "a guess, made by putting other elements into another crystal's structure, with its cell estimated from like compounds, by learned potentials and a fit to DFT's volumes"}, "ground_state": {"method": "r²SCAN+rVV10", "program": "dft", "energy_above_hull_meV_per_atom": 3, "magnetic_order": "ferromagnetic", "kind_of_order_is_decided_in_this_method": false}, "notes_on_the_results": {"notes": ["Two bands of one spin meet at the valence top, to within 5 meV.", "The gap of these bands, 0.47 eV, is well under HSE06's, 2.53, so their edges may be other states than the real ones, or have other shapes.", "The remaining notes are on the crystal's structure and ground state.", "The magnetic order is undecided, since the lowest states are too close to rank with confidence.", "A distortion to a lower symmetry strains the crystal by up to 1.1% and shifts atoms by up to 0.02 Å, which is averaged out in the structure that is given."], "on_the_method": {"known_error": "We have no test on magnets or on bands as narrow as its electrons' and holes', whose masses depend strongly on the functional, and whose real carriers often hop as small polarons."}}, "run_times": {"this_property": ["r²SCAN+rVV10 single point with band energies, 5 runs (10 atoms, 5×5×5 k-mesh, spin-polarised): from 32 s (bands at 26 k-points) to 1.8 min (bands at 320 k-points) on 16 vCPUs, summing to 4.6 min.", "BoltzTraP2, band interpolation and Boltzmann transport (10 atoms, 5 bands, 133 irreducible k-points): 5 s on 4 vCPUs (Intel Xeon).", "Together these used 74 vCPU-minutes."]}}